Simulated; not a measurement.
{"formula": "K4LiNp3O12", "space_group": "Im-3m", "property": "refractive index and optical absorption", "method": {"name": "r²SCAN by independent particles, moved to HSE06's gap, without excitons, local fields, phonons or spin–orbit coupling", "program": "dft", "known_error": "We have no test on magnets, and in our tests on 54 other crystals with direct gaps over 1.2 eV, it missed the refractive index measured below the gap by 3% on average."}, "notes": ["Spin–orbit coupling, which is left out, splits a partly filled f shell, and may change the gap and this spectrum markedly.", "The onsets share the error of HSE06's gap. We have no test on such magnets, and in our tests on four magnetic dioxides of actinides HSE06 missed the measured gap by 0.3 eV on average.", "The remaining notes are on the crystal's structure and ground state.", "A partly filled 5f shell has several states in r²SCAN, and a calculation can end in one that is up to 0.1 eV per atom above the lowest, with another gap and another ranking of the magnetic orders.", "The ground state's moments on neptunium are the spins alone, without the orbital moments that spin–orbit coupling brings. The real moments on neptunium, and their order, may be quite different, or they may vanish.", "r²SCAN puts the filled 5f levels of neptunium too high and the empty ones too low, so the real gap may be much wider than r²SCAN's, as it was by 1.5 to 2 eV in our tests of three dioxides.", "With spin–orbit coupling a gap in r²SCAN is usually too narrow, so it needn't be nearer the real one than the gap without.", "r²SCAN can choose the wrong magnetic order, or give one to a crystal that really has none."], "caution": "Some of these results are doubtful; see the notes after them.", "values": {"refractive_index_at_long_wavelengths": 1.96, "electronic_permittivity": 3.84, "refractive_index_at_589_nm": 2.01, "abbe_number": 25, "onset_of_direct_absorption_at_1_per_μm_eV": 4.28, "onset_above_band_gap_eV": 1.32, "onset_of_direct_absorption_at_10_per_μm_eV": 4.56, "direct_absorption_at_589_nm_per_μm": 0, "efficiency_of_an_ideal_solar_cell_0.5_μm_thick_by_direct_absorption_percent": 0.3}, "structure": {"cell": {"a": 8.5}, "sites": [["K", "8c", 0.25, 0.25, 0.25], ["Li", "2a", 0, 0, 0], ["Np", "6b", 0, 0.5, 0.5], ["O", "12d", 0.25, 0, 0.5], ["O", "12e", 0.2785, 0, 0]], "relaxed_in": "r²SCAN", "starting_structure": "a calculated one from the Alexandria database"}, "ground_state": {"method": "r²SCAN", "program": "dft", "energy_above_hull_meV_per_atom": 3, "magnetic_order": "antiferromagnetic"}, "notes_on_the_results": {"notes": ["Every transition is moved up by 2.48 eV, which makes the least direct gap 2.98 eV, as in HSE06. That is also its band gap, to within 0.02 eV. The calculated cell is nearly 4 copies of a smaller one, whose bands it folds together, so the least direct gap here may be an indirect gap of that smaller cell.", "The transition across r²SCAN's least direct gap, at H in this cell's folded zone, is forbidden or nearly so: its Kane energy 2|p|²/m is under 0.01 eV. No transition at that point up to 3.0 eV higher has a mean Kane energy of 1 eV.", "Direct absorption that is under 1 per μm, but can still matter in a thick piece, begins at the least direct gap of 2.98 eV.", "Some polarisation reaches 1 per μm at 2.98 eV, but from 3.00 to 4.27 eV none does, and only at 4.35 eV do they all. In between, the strongest absorption falls back to 0.00 per μm, at 3.15 eV.", "Up to 10 eV, the mean ε₂, smoothed by 0.1 eV, has peaks of 3.0 at 5.6 eV, 3.9 at 7.4 eV, 3.1 at 8.8 eV and 2.8 at 9.7 eV.", "Sunlight (AM1.5G) offers 2.1 mA/cm² above the band gap of 2.96 eV, of which a film 500 nm thick on a mirror, with no reflection at its front, absorbs 0.1. With only the radiative loss of a perfect absorber with that gap, a film's efficiency would be 0.3%. That is as uncertain as the absorption near the edge.", "The shift exceeds the gap that it corrects, so the strength of the absorption near the edge is uncertain. Where that absorption is strong, the index is uncertain too, even at long wavelengths. In a magnet one shift for all transitions is crude, and those within an ion's own shell, which colour many such crystals, are missing. Its magnetic order, with its orbitals, has less symmetry than the given structure, and so adds to any difference between polarisations. Domains, or warmth, would average that part out. With Np, spin–orbit coupling could lower the edge by anything from almost nothing to about 1.2 eV, and no value from this spectrum is corrected for that. If p, d or f levels of Np form a band edge, spin–orbit coupling mixes them, which can brighten a weak or forbidden transition, though not one that parity forbids, and can shrink the spread between polarisations. r²SCAN misplaces the f levels of Np, so the transitions from or to them are unreliable.", "The order of its spins splits polarisations that the given structure makes alike, so the spread of the onsets is unsure, and the birefringence may owe something to that order.", "A weaker band lies below the main absorption, and the onset at 1 per μm may be either's.", "The remaining notes are on the crystal's structure and ground state.", "A distortion to a lower symmetry shifts atoms by up to 0.06 Å, which is averaged out in the structure that is given."]}, "run_times": {"this_property": ["HSE06 single point with band energies, 2 runs (20 atoms, 3×3×3 k-mesh, spin-polarised): 3.5 min (bands at 5 k-points) and 3.8 min (bands at 4 k-points) on 16 vCPUs (Intel Xeon).", "PBEsol+U single point, 2 runs (20 atoms, 2×2×2 k-mesh, spin-polarised): 21 to 25 s each on 4 vCPUs (Intel Xeon).", "PBEsol+U search for the lowest filling of the orbitals (20 atoms, 2×2×2 k-mesh, spin-polarised, light settings): 98 s on 4 vCPUs (Intel Xeon).", "r²SCAN single point with independent-particle optics, 2 runs (20 atoms, 5×5×5 k-mesh, spin-polarised): 34 s (1 k-point for the optics, 63 empty bands) and 9.2 min (100 empty bands, k·p interpolation between the k-points) on 16 vCPUs (Intel Xeon).", "Together these used 4.7 vCPU-hours."]}}